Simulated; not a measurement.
{"formula": "SrRhAsO6", "space_group": "P312", "property": "band gap", "method": {"name": "HSE06, without phonons or spin–orbit coupling", "program": "dft", "known_error": "In our one test on a magnet of a 4d or 5d metal HSE06's gap was about 2 eV wider than the measured one, and in 44 magnetic insulators of 3d metals it missed by 0.7 eV on average."}, "notes": ["Whether the gap is direct is judged in the zone of the magnetic cell, which is twice as large as the crystal's primitive cell and folds its bands.", "The remaining notes are on the crystal's structure and ground state.", "r²SCAN can choose the wrong magnetic order, or give one to a crystal that really has none."], "caution": "Some of these results are doubtful; see the notes after them.", "values": {"band_gap_eV": 1.48, "gap_type": "direct", "least_direct_gap_eV": 1.48}, "structure": {"cell": {"a": 5.034, "c": 5.398}, "sites": [["Sr", "1a", 0, 0, 0], ["Rh", "1d", "1/3", "2/3", 0.5], ["As", "1f", "2/3", "1/3", 0.5], ["O", "6l", 0.3897, 0.0164, 0.3043]], "relaxed_in": "r²SCAN", "starting_structure": "a calculated one from the Alexandria database"}, "ground_state": {"method": "r²SCAN", "program": "dft", "energy_above_hull_meV_per_atom": 89, "band_gap_eV": 0.26, "magnetic_order": "antiferromagnetic"}, "notes_on_the_results": {"notes": ["HSE06 can hold up moments and open a false gap in a compound of a 4d or 5d metal that is really a metal, as many ruthenates and molybdates are.", "The remaining notes are on the crystal's structure and ground state.", "The ground state leaves out spin–orbit coupling, which is strong on Rh, and can change or remove the moments, and with them the order and any gap."]}, "run_times": {"this_property": ["HSE06 single point with band energies (18 atoms, 32 k-points, bands at 2 k-points, spin-polarised): 76 s on 16 vCPUs (AMD EPYC)."]}}